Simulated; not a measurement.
{"title": "A matched pair for the selective deposition of Mo: MoO₂Cl₂, with SiMe₃(NMe₂) as the inhibitor, on Mo(110) and on ZnO", "precursor": "MoO₂Cl₂ [dichlorodioxomolybdenum]", "inhibitor": "SiMe₃(NMe₂) [(dimethylamino)trimethylsilane]", "co-reactant": "H₂ [hydrogen]", "series": ["Selective deposition: MoO₂Cl₂ [dichlorodioxomolybdenum], after SiMe₃(NMe₂) [(dimethylamino)trimethylsilane], on two surfaces. The first is bare Mo(110), and the second is each member in turn"], "method": "Plane-wave PAW DFT, on periodic slabs. Learned potentials quenched any glass and proposed the poses and paths, and r²SCAN+rVV10 refined the lowest, so it gives the structures, bond lengths and charges. The other functionals' energies are single points on those structures, with hybrids only where the slab has a gap. A lower pose or path may exist, and only a few sorts of first reaction were searched. On a layer those were up to three sorts at what is left of the surface, and one attack on the inhibitor.", "known_errors": "Such calculations failed our test of whether they predict a measured selectivity. A kinetic rule, which we fixed beforehand, turned their energies into a call of growth on one surface, on the other, or with no selectivity. It was right for 22 of 50 published cases (44%), where always saying “no selectivity” is right for 25. Of the 25 selective cases it got 6 and had 3 backwards, and it called 9 of the other 25 selective. Where all the functionals agreed it was right for 19 of 38. On 24 further cases it got 11, as does that same guess. This tests the slabs, the energies and that rule together, and says nothing of any one energy's accuracy. The simpler comparisons of rates that are given here weren't tested themselves, and neither they nor the methods' agreement should be read as a forecast of whether or where a film grows. Each surface is one small, ideal patch, which is taken to stay as it is. A rate is that of the most reactive site that was found, however scarce, so a face with few such sites can seem as reactive as one with many. Steps, grain boundaries, dirt, later reactions, the precursor's decomposition in the gas and the growth of nuclei are left out, so a ratio of first steps' rates isn't a film's selectivity. This method's transition states missed our check against measurements: r²SCAN+rVV10 put 18 of 19, mostly of small molecules on silicon and metals, lower against the gas than experiments do, and was off by 0.38 eV on average (76% of their mean size, or 3.7 decades in a rate at 250 °C), and rev-vdW-DF2 by 0.30 eV (59%). A second check judged r²SCAN+rVV10's mean errors by pass marks that we fixed beforehand. Its measurements are mostly of small molecules, and its desorptions mostly of weakly bound ones, near 200 K. The 55 free-energy barriers to desorption from metals were 22% off, mostly too high, which passes, but is no better than guessing one value for all (rev-vdW-DF2 was 30% off, mostly too low, and misses). Without Au and Ag r²SCAN+rVV10's error is 32%, which would miss. The 31 on bare oxides and graphite were 18% off, which passes (rev-vdW-DF2 was 29% off, and misses). The 20 prefactors of desorption were 1.5 decades off, mostly too high, which only just passes, but is no better than guessing one value for all. The 16 free-energy barriers to a first reaction on metals were 26% off, mostly too low, which misses (rev-vdW-DF2 was 26% off, mostly too low, and misses). The 14 free-energy barriers to a layer's decomposition on metals were 51% off, mostly too high, which misses, and is no better than guessing one value for all (rev-vdW-DF2 was 50% off, and misses). The worst was four times too high, in a perfect layer that left its fragments no free site, and 3 more layers gave no value. The 10 chances that a precursor reacts at a collision were 4.2 decades off, too high in 8, which misses, and is no better than guessing one value for all (rev-vdW-DF2 was 4.0 decades off, too high in 8, and misses). About half of those references are our estimates from the dose that saturates a face, whereas the calculation is for its best site. The 12 chances that H₂ or CH₄ reacts at a collision with a metal were 1.6 decades off, too high in 12, which passes (rev-vdW-DF2 was 1.0 decades off, too high in 10, and passes). The 43 full layers' densities were 27% off, which misses. On metals the outcome was right for 42 of 43 molecules that react on heating, and 18 of 27 that leave whole, which misses. Another 5 of its slowest cases hadn't ended. No rate was checked for a precursor of Mo, Ru or Hf, on a native oxide, or for any precursor on a layer.", "definitions": "Energies are electronic ones, in eV, with no zero-point term. A binding energy, a top and a reaction energy count from the surface and the molecule apart, and are negative where they lie lower. A reaction's top is its highest saddle, or what stands in for one, and its products may lie higher still. Its barrier is that top above the whole molecule's bound state, as it's given. No barrier was searched between that state and the gas or a path's start, so the desorption barrier is taken as the binding's size. A reaction's values are those of the site where its path was followed, and its product may lie lower at another. A table of the fastest reaction's rates takes each method's own fastest at each temperature. But on a layer each reaction's way in from the gas was followed too, and gives the top where it's the harder step. A layer's loss counts from the intact layer, with any co-reactant apart. It's that of one of the better-held molecules, so a weaker one may go sooner, and the last ones later. A method that has no value for it is given r²SCAN+rVV10's in the fates. Those and the uptakes are a freshly dosed layer's, before any co-reactant. A star marks what is bound to the surface, and ·H a molecule or ligand that has taken up a hydrogen.", "rates": {"about": "Rates are by transition-state theory, from each named method's energies on r²SCAN+rVV10's structures, with a value for each temperature. The spread is the range of the methods' logarithms. rev-vdW-DF2 and optB88-vdW are close kin, so their agreement shows little. Gases are ideal, with their translation, rigid rotation, symmetry number and spin. Calculated vibrations are r²SCAN+rVV10's harmonic ones, of the whole molecule and of the surface's light atoms that it engages. A small imaginary one counts as real, and any under 50 cm⁻¹ is raised to that. Vibrations from the clean face are r²SCAN+rVV10's harmonic ones for the same sort of state without the inhibitor, so they leave out any entropy that crowding takes. Estimated vibrations come from a rule of ours, which turns a gas's rigid motions into soft vibrations and is fitted to calculated ones, so their prefactors are only typical ones. On 919 calculated states, most of them outside that fit, it misses the free energy's thermal part by 12% on average (about 13-fold in a rate at 280 °C), and by far more with bulky ligands, so it's shifted to match a like calculated state where there is one. Every site is taken to cover 0.2 nm², to match the calculated one, to ignore its neighbours and to trap each molecule that strikes it while it's empty. Desorption follows from that by detailed balance. “At once” marks a constant over kT/h, about 10¹³ s⁻¹, where this theory fails and no spread is given. A reaction's rate is how fast an unreacted site is converted for good, if that were its only reaction. A product can fall back until its by-product leaves, or until a further step uses it up, which is assumed to take a second. Only the time that a site spends unreacted is counted, so a rate can exceed that step's. A reaction with no barrier, whose product lies below the bound molecule, is taken straight from the gas, with no wait as that molecule, so its rate is an upper limit. A layer's group that leaves as a molecule counts as lost only once it's in the gas. An H atom that splits off an arriving molecule on a metal is assumed not to return. The rate includes the wait for a molecule, so it can't exceed the collisions, and methods that all reach that limit may still differ on the barrier. Tunnelling, other conformers and a weakly bound molecule's free gliding are left out, so the spread isn't the whole error. These are single steps on an ideal face, and not rates of growth.", "celsius": [250, 400, 550], "pressures_Pa": {"precursor": 10, "inhibitor": 100, "co-reactant": 100}}, "surfaces": {"Mo(110)": {"is": "bare Mo(110)", "work_function_eV": {"r²SCAN+rVV10": 4.74}}, "ZnO": {"is": "hydroxylated wurtzite ZnO(0001), with 5.6 bridging OH per nm²", "note": "The slab is undoped, so the field of the crystal's spontaneous polarisation isn't screened by carriers.", "slab's_band_edges_from_the_vacuum_eV": {"r²SCAN+rVV10": {"highest_filled": -4.23, "lowest_empty": -2.67}, "HSE06-D3(BJ)": {"highest_filled": -4.99, "lowest_empty": -2.13}}}}, "precursor_on_the_clean_surfaces": {"Mo(110)": {"cell": "1.12 nm², 64 atoms before the gas, 3×3 k-points and 540 eV", "doubts": ["Some of these results are doubtful; see the notes after them."], "whole_molecule": {"held_by": "4 bonds between its Mo and the face's Mo, 4 bonds between its O and the face's Mo and 5 bonds between its Cl and the face's Mo", "shortest_distances_Å": {"its Mo to the face's Mo": 2.39, "its O to the face's Mo": 1.91, "its Cl to the face's Mo": 2.51}, "its_most_stretched_bond": "Mo–Cl, by 27%", "bader_charge_of_the_bound_molecule_e": -2.42, "binding_energy_eV": {"r²SCAN+rVV10": -5.06, "rev-vdW-DF2": -4.54, "optB88-vdW": -4.52, "spread": "0.54 eV (11%)"}, "vibrations": "calculated", "desorption": {"log10_prefactor_per_second_at_400_C": 17.6, "log10_rate_constant_per_second": {"r²SCAN+rVV10": [-30.1, -19.5, -12.7], "rev-vdW-DF2": [-25.1, -15.5, -9.5], "optB88-vdW": [-24.9, -15.4, -9.4], "spread": [5.2, 4.1, 3.3]}}}, "fastest_reaction_by_r²SCAN+rVV10_at_400_C": {"equation": "MoO₂Cl₂ → MoO₂Cl* + Cl*", "doubts": ["Some of these results are doubtful; see the notes after them."], "sort": "scission of its Mo–Cl bond", "bader_charge_of_the_gas's_atoms_at_its_end_e": -2.71, "vibrations": "calculated", "notes_on_the_results": {"doubts": ["No barrier was found on the path to its product, so its rate is an upper limit.", "Its reaction energy is that of a lower form of the product, to which no way was calculated."]}}, "other_reactions": [{"equation": "MoO₂Cl₂ → MoOCl* + O* + Cl*, in which further bonds part too", "doubts": ["Some of these results are doubtful; see the notes after them."], "notes_on_the_results": {"doubts": ["Another proposed path, which might be lower, came to nothing in DFT.", "One of its bonds parts where no saddle was located, so its saddle is that of another stage.", "Bonds other than its own changed too, and the energies include that."]}}], "notes_on_the_results": {"doubts": ["The bound molecule has a bond far longer than in the gas (Mo–Cl, by 27%), so it's only loosely called whole.", "The single point of the bound molecule has a force of 0.18 eV/Å, where the run that made its structure had 0.02. That run had no spin, and the single point has moments."]}}, "ZnO": {"cell": "1.08 nm², 114 atoms before the gas, 1×1 k-points and 540 eV", "doubts": ["Some of these results are doubtful; see the notes after them."], "whole_molecule": {"held_by": "1 bond between its Mo and the face's O, 1 bond between its Cl and the face's Zn and 1 bond between its O and the face's Zn", "shortest_distances_Å": {"its Mo to the face's O": 1.79, "its Cl to the face's Zn": 2.34, "its O to the face's Zn": 2.0}, "its_most_stretched_bond": "Mo–Cl, by 18%", "bader_charge_of_the_bound_molecule_e": -0.46, "binding_energy_eV": {"r²SCAN+rVV10": -3.62, "rev-vdW-DF2": -3.16, "optB88-vdW": -3.34, "HSE06-D3(BJ)": -3.88, "ωB97M-V": -3.55, "spread": "0.72 eV (20%)"}, "vibrations": "calculated", "desorption": {"log10_prefactor_per_second_at_400_C": 18.0, "log10_rate_constant_per_second": {"r²SCAN+rVV10": [-15.4, -8.0, -3.2], "rev-vdW-DF2": [-11.0, -4.5, -0.4], "optB88-vdW": [-12.7, -5.8, -1.5], "HSE06-D3(BJ)": [-17.9, -9.9, -4.8], "ωB97M-V": [-14.8, -7.5, -2.8], "spread": [6.9, 5.4, 4.4]}}}, "fastest_reaction_by_r²SCAN+rVV10_at_400_C": {"equation": "MoO₂Cl₂ → MoO₂Cl* + Cl*", "doubts": ["Some of these results are doubtful; see the notes after them."], "sort": "scission of its Mo–Cl bond", "lengths_at_its_top_Å": {"Mo–Cl, parting": 3.15, "Mo–O, forming": 1.77, "Cl–Zn, forming": 3.3}, "bader_charge_of_the_gas's_atoms_at_its_end_e": -0.48, "vibrations": "calculated", "log10_prefactor_per_second_at_400_C": 12.7, "notes_on_the_results": {"doubts": ["By r²SCAN+rVV10 at 400 °C its product mostly falls back, so its rate rests on the assumed further step, and would be higher if that is quicker.", "Another proposed path, which might be lower, came to nothing in DFT."]}}, "notes_on_the_results": {"doubts": ["The face has rearranged under the bound molecule, in that 5 of its Zn–O and 1 of its O–H bonds parted. The binding includes that, and no barrier to it was searched for."]}}}, "inhibitor_on_the_clean_surfaces": {"Mo(110)": {"cell": "1.12 nm², 64 atoms before the gas, 3×3 k-points and 510 eV", "whole_molecule": {"held_by": "1 bond between its N and the face's Mo", "shortest_distances_Å": {"its N to the face's Mo": 2.45}, "its_most_stretched_bond": "Si–N, by 5%", "bader_charge_of_the_bound_molecule_e": -0.12, "binding_energy_eV": {"r²SCAN+rVV10": -1.33, "rev-vdW-DF2": -1.1, "optB88-vdW": -1.15, "spread": "0.23 eV (17%)"}, "vibrations": "calculated", "desorption": {"log10_prefactor_per_second_at_400_C": 18.3, "log10_rate_constant_per_second": {"r²SCAN+rVV10": [6.1, 8.9, 10.6], "rev-vdW-DF2": [8.4, 10.6, 12.0], "optB88-vdW": [7.9, 10.3, 11.7], "spread": [2.3, 1.7, 1.4]}}}, "fastest_reaction_by_r²SCAN+rVV10_at_400_C": {"equation": "SiMe₃(NMe₂) → C₅H₁₄NSi* + H*, by C–H scission", "doubts": ["Some of these results are doubtful; see the notes after them."], "sort": "scission of one of its C–H bonds", "lengths_at_its_top_Å": {"C–H, parting": 1.43}, "bader_charge_of_the_gas's_atoms_at_its_end_e": -1.11, "reaction_energy_eV": {"r²SCAN+rVV10": -2.35, "rev-vdW-DF2": -2.03, "optB88-vdW": -1.97, "spread": "0.38 eV (16%)"}, "vibrations": "calculated", "log10_prefactor_per_second_at_400_C": 12.0, "notes_on_the_results": {"doubts": ["By r²SCAN+rVV10 at 400 °C its H could return within a second, so its rate holds only if that H is carried off.", "Its reaction energy is that of a lower form of the product, to which no way was calculated."]}}, "other_reactions": [{"equation": "SiMe₃(NMe₂) → SiC₄H₁₂N* + CH₃*", "doubts": ["Some of these results are doubtful; see the notes after them."], "r²SCAN+rVV10": {"reaction_energy_eV": -2.36}, "notes_on_the_results": {"doubts": ["At 400 °C its product mostly falls back.", "Its reaction energy is that of a lower form of the product, to which no way was calculated."]}}, {"equation": "SiMe₃(NMe₂) → SiMe₃* + NMe₂*", "doubts": ["Some of these results are doubtful; see the notes after them."], "r²SCAN+rVV10": {"reaction_energy_eV": -2.42}, "notes_on_the_results": {"doubts": ["No path was found.", "On its path the molecule comes near its periodic image, so the values include that contact."]}}]}, "ZnO": {"cell": "1.08 nm², 114 atoms before the gas, 1×1 k-points and 540 eV", "doubts": ["Some of these results are doubtful; see the notes after them."], "whole_molecule": {"held_by": "1 bond between its N and the face's Zn", "shortest_distances_Å": {"its N to the face's Zn": 2.3}, "its_most_stretched_bond": "Si–N, by 4%", "bader_charge_of_the_bound_molecule_e": 0.02, "binding_energy_eV": {"r²SCAN+rVV10": -1.01, "rev-vdW-DF2": -0.62, "optB88-vdW": -0.89, "HSE06-D3(BJ)": -0.93, "ωB97M-V": -0.98, "spread": "0.39 eV (39%)"}, "vibrations": "calculated", "desorption": {"log10_prefactor_per_second_at_400_C": 18.8, "log10_rate_constant_per_second": {"r²SCAN+rVV10": [10.4, 12.3, "at once"], "rev-vdW-DF2": ["at once", "at once", "at once"], "optB88-vdW": [11.5, "at once", "at once"], "HSE06-D3(BJ)": [11.1, 12.9, "at once"], "ωB97M-V": [10.7, 12.5, "at once"]}}}, "fastest_reaction_by_r²SCAN+rVV10_at_400_C": {"equation": "SiMe₃(NMe₂) → SiMe₃* + NMe₂*", "doubts": ["Some of these results are doubtful; see the notes after them."], "sort": "scission of its Si–NMe₂ bond", "lengths_at_its_top_Å": {"O–Si, forming": 3.44}, "bader_charge_of_the_gas's_atoms_at_its_end_e": 0.23, "reaction_energy_eV": {"r²SCAN+rVV10": -1.89, "rev-vdW-DF2": -1.59, "optB88-vdW": -1.82, "HSE06-D3(BJ)": -2.0, "spread": "0.41 eV (22%)"}, "vibrations": "calculated and estimated", "log10_prefactor_per_second_at_400_C": 11.6, "notes_on_the_results": {"doubts": ["By r²SCAN+rVV10 at 400 °C its product mostly falls back, so its rate rests on the assumed further step, and would be higher if that is quicker.", "Its top has no imaginary vibration among the atoms that were moved, so it's very flat, or needs more of the face to move.", "Its top is that of an earlier step, on the one way that DFT traced back from its path's start, and another way might be lower.", "Its reaction energy is that of a lower form of the product, to which no way was calculated."]}}, "other_reactions": [{"equation": "O–H* + SiMe₃(NMe₂) → O–SiMe₃* + HNMe₂", "r²SCAN+rVV10": {"reaction_energy_with_the_by_product_in_the_gas_eV": -0.9, "the_same_with_the_product_settled_to_a_lower_form_which_the_rates_do_not_use_eV": -1.03}, "notes_on_the_results": {"doubts": ["A path with a saddle 0.42 eV lower was passed over, for its poorer product or its other stages."]}}], "notes_on_the_results": {"doubts": ["The face has rearranged under the bound molecule, in that 4 of its Zn–O bonds parted. The binding includes that, and no barrier to it was searched for."]}}}, "inhibitor_layers": {"Mo(110)": {"form": "a layer of SiC₅H₁₄N from SiMe₃(NMe₂), held by C–Mo and N–Mo bonds (SiMe₃(NMe₂) → SiC₅H₁₄N* + ½ H₂)", "molecules_in_the_cell": 3, "molecules_per_nm2": 2.0, "height_Å": 5.5, "bonds_to_the_face": {"C–Mo": {"for_each_molecule": 2.3, "mean_Å": 2.36}, "N–Mo": {"for_each_molecule": 1.0, "mean_Å": 2.44}}, "share_of_the_face_hidden_from_above": 0.82, "widest_opening_from_above_Å": 1.9, "widest_opening_with_one_missing_Å": 7.2, "energy_of_adding_the_first_eV": {"r²SCAN+rVV10": -1.64, "rev-vdW-DF2": -1.46, "optB88-vdW": -1.42, "spread": "0.22 eV (13%)"}, "loss_by_heat": {"equation": "C₅H₁₄NSi* → CH₂* + C₄H₁₂NSi*", "doubts": ["Only the scission of one of each molecule's Si–C bonds was searched. Its other bonds may part far sooner.", "Some of these results are doubtful; see the notes after them."], "reaction_energy_eV": {"r²SCAN+rVV10": -0.34, "rev-vdW-DF2": -0.27, "optB88-vdW": -0.13, "spread": "0.21 eV (62%)"}, "vibrations": "calculated and estimated", "log10_rate_of_crossing_its_top_per_molecule_per_second": {"r²SCAN+rVV10": [10.1, 10.6, 11.0], "rev-vdW-DF2": [10.3, 10.8, 11.1], "optB88-vdW": [9.4, 10.1, 10.5], "spread": [0.9, 0.7, 0.6]}, "notes_on_the_results": {"doubts": ["By r²SCAN+rVV10 at 400 °C its product mostly falls back, so its rate of crossing is an upper limit on its decomposing by this path.", "In C₅H₁₄NSi* → CH₂* + C₄H₁₂NSi* nothing was followed to the gas. Its products lie where the path ended, which may be far above their lowest places. So the molecule may decompose nearly as fast as it crosses that top."]}}, "loss_by_H₂": {"equation": "C₅H₁₄NSi* + H₂ → SiMe₃(NMe₂) + H*", "doubts": ["Some of these results are doubtful; see the notes after them."], "reaction_energy_with_the_by_product_in_the_gas_eV": {"r²SCAN+rVV10": 0.46, "rev-vdW-DF2": 0.46, "optB88-vdW": 0.58, "spread": "0.12 eV (26%)"}, "vibrations": "calculated", "notes_on_the_results": {"doubts": ["Its path passes through a minimum at -1.47 eV in r²SCAN+rVV10, and its rate includes the wait there, with another state's vibrations standing in for that minimum's.", "This is of H₂'s binding. The bound molecule has a bond far longer than in the gas (H–H, by 25%), so it's only loosely called whole.", "The layer is crowded, in that its weakest molecule gains 0.4 eV less than a lone one in r²SCAN+rVV10. Any one molecule's loss can relieve that, so a fast loss may only thin the layer."]}}}, "ZnO": {"form": "a layer of SiC₃H₉ from SiMe₃(NMe₂), held by Si–O bonds, in place of some of the face's H (SiMe₃(NMe₂) + H* → SiC₃H₉* + C₂H₇N)", "molecules_in_the_cell": 4, "molecules_per_nm2": 2.8, "height_Å": 3.6, "bonds_to_the_face": {"Si–O": {"for_each_molecule": 1.0, "mean_Å": 1.63}}, "share_of_the_face_hidden_from_above": 0.9, "widest_opening_from_above_Å": 0.9, "widest_opening_with_one_missing_Å": 5.7, "face's_protons_left_in_the_cell": {"O–H": 4}, "energy_of_adding_the_first_eV": {"r²SCAN+rVV10": -1.04, "rev-vdW-DF2": -0.88, "optB88-vdW": -1.02, "HSE06-D3(BJ)": -1.12, "ωB97M-V": -1.05, "spread": "0.24 eV (23%)"}, "loss_by_heat": {"equation": "C₃H₉OSi* + H* → C₃H₁₀OSi", "doubts": ["Some of these results are doubtful; see the notes after them."], "note": "In r²SCAN+rVV10 its top is crossed far faster than this, and the rate is set by the escape of what leaves.", "reaction_energy_with_the_by_product_adsorbed_eV": {"r²SCAN+rVV10": 1.19, "rev-vdW-DF2": 0.95, "optB88-vdW": 1.01, "HSE06-D3(BJ)": 1.17, "spread": "0.24 eV (20%)"}, "reaction_energy_with_the_by_product_in_the_gas_eV": {"r²SCAN+rVV10": 2.76, "rev-vdW-DF2": 2.33, "optB88-vdW": 2.65, "HSE06-D3(BJ)": 2.84, "spread": "0.51 eV (18%)"}, "vibrations": "calculated", "log10_rate_per_molecule_per_second": {"r²SCAN+rVV10": [-7.6, -1.9, 1.6], "rev-vdW-DF2": [-3.4, 1.3, 4.2], "optB88-vdW": [-6.5, -1.1, 2.3], "HSE06-D3(BJ)": [-8.4, -2.5, 1.2], "spread": [5.0, 3.8, 3.0]}, "notes_on_the_results": {"doubts": ["Its saddle is very loose, or another motion's."]}}, "notes_on_the_results": {"doubts": ["The direct exchange is slow. This form is taken to come instead from the faster scission of the Si–N bond, whose amide then takes a proton of the face's and leaves as the amine, by steps whose barriers weren't calculated."]}}}, "precursor_on_a_full_layer": {"ZnO": {"note": "These take the layer as given, though r²SCAN+rVV10 doesn't show it to stay at 550 °C.", "cell": "1.44 nm², with 200 atoms in the slab and its layer, 1×1 k-points and a cutoff of 540 eV", "whole_molecule": {"held_by": "no bond or hydrogen bond, going by distances", "shortest_distances_Å": {"its Cl to an inhibitor's H": 3.01}, "height_of_its_Mo_above_the_undisturbed_layer's_highest_heavy_atom_Å": 3.2, "bader_charge_of_the_bound_molecule_e": -0.01, "binding_energy_eV": {"r²SCAN+rVV10": -0.28, "rev-vdW-DF2": -0.24, "optB88-vdW": -0.36, "HSE06-D3(BJ)": -0.37, "spread": "0.13 eV (46%)"}, "vibrations": "estimated", "desorption": {"log10_rate_constant_per_second": {"r²SCAN+rVV10": ["at once", "at once", "at once"], "rev-vdW-DF2": ["at once", "at once", "at once"], "optB88-vdW": ["at once", "at once", "at once"], "HSE06-D3(BJ)": ["at once", "at once", "at once"]}}}}}, "precursor_on_a_layer_with_one_molecule_missing": {"Mo(110)": {"note": "These take the layer as given, though r²SCAN+rVV10 doesn't show it to stay at 250 or 400 or 550 °C.", "cell": "1.54 nm², with 130 atoms in the slab and its layer, 2×2 k-points and a cutoff of 540 eV", "not_searched": ["No further reaction was searched, since in the learned potential the precursor reacts freely with the face itself."], "whole_molecule": {"held_by": "bonding of its Mo to the face's Mo, bonding of its O to the face's Mo and bonding of its Cl to the face's Mo", "shortest_distances_Å": {"its Mo to the face's Mo": 2.47}, "height_of_its_Mo_above_the_undisturbed_layer's_highest_heavy_atom_Å": -2.9, "bader_charge_of_the_bound_molecule_e": -2.63, "binding_energy_eV": {"r²SCAN+rVV10": -5.57, "rev-vdW-DF2": -5.04, "optB88-vdW": -5.07, "spread": "0.53 eV (10%)"}, "vibrations": "estimated", "desorption": {"log10_prefactor_per_second_at_400_C": 18.2, "log10_rate_constant_per_second": {"r²SCAN+rVV10": [-34.4, -22.7, -15.3], "rev-vdW-DF2": [-29.3, -18.7, -12.0], "optB88-vdW": [-29.6, -18.9, -12.2], "spread": [5.1, 4.0, 3.3]}}}, "fastest_reaction_by_r²SCAN+rVV10_at_400_C": {"equation": "MoO₂Cl₂ → MoO₂Cl* + Cl*", "doubts": ["Some of these results are doubtful; see the notes after them."], "sort": "scission of its Mo–Cl bond", "reaction_energy_eV": {"r²SCAN+rVV10": -5.44, "rev-vdW-DF2": -4.91, "optB88-vdW": -4.96, "spread": "0.53 eV (10%)"}, "vibrations": "from the clean face and estimated", "notes_on_the_results": {"doubts": ["No barrier was found on the path to its product. By r²SCAN+rVV10 at 400 °C its product mostly falls back, so its rate rests on the assumed further step, and would be higher if that is quicker, as when its parts move apart on the metal or one of them desorbs.", "That nothing hinders its way from the gas is the learned potential's finding alone."]}}}, "ZnO": {"note": "These take the layer as given, though r²SCAN+rVV10 doesn't show it to stay at 550 °C.", "cell": "1.44 nm², with 188 atoms in the slab and its layer, 1×1 k-points and a cutoff of 540 eV", "doubts": ["Some of these results are doubtful; see the notes after them."], "whole_molecule": {"held_by": "bonding of its Mo to the face's O, bonding of its O to the face's Zn and hydrogen bonding of its Cl to the face's H", "shortest_distances_Å": {"its O to the face's Zn": 2.0, "its Mo to the face's O": 2.07}, "height_of_its_Mo_above_the_undisturbed_layer's_highest_heavy_atom_Å": -0.9, "bader_charge_of_the_bound_molecule_e": -0.28, "binding_energy_eV": {"r²SCAN+rVV10": -2.38, "rev-vdW-DF2": -2.0, "optB88-vdW": -2.24, "HSE06-D3(BJ)": -2.56, "spread": "0.56 eV (24%)"}, "vibrations": "estimated", "desorption": {"log10_prefactor_per_second_at_400_C": 18.6, "log10_rate_constant_per_second": {"r²SCAN+rVV10": [-3.6, 1.4, 4.5], "rev-vdW-DF2": [0.1, 4.2, 6.8], "optB88-vdW": [-2.3, 2.4, 5.3], "HSE06-D3(BJ)": [-5.3, 0.0, 3.4], "spread": [5.4, 4.2, 3.4]}}}, "fastest_reaction_by_r²SCAN+rVV10_at_400_C": {"equation": "MoO₂Cl₂ → MoO₂Cl* + Cl*", "doubts": ["Some of these results are doubtful; see the notes after them."], "sort": "scission of its Mo–Cl bond", "lengths_at_its_top_Å": {"Mo–Cl, parting": 3.44, "Mo–O, forming": 2.14, "Cl–Zn, forming": 3.15}, "reaction_energy_eV": {"r²SCAN+rVV10": -2.61, "rev-vdW-DF2": -2.29, "optB88-vdW": -2.51, "HSE06-D3(BJ)": -2.94, "spread": "0.65 eV (25%)"}, "vibrations": "from the clean face and estimated", "log10_prefactor_per_second_at_400_C": 13.2, "notes_on_the_results": {"doubts": ["By r²SCAN+rVV10 at 400 °C its product mostly falls back, so its rate rests on the assumed further step, and would be higher if that is quicker.", "Other bonds changed too, or an inhibitor was pushed up, and the energies include that."]}}, "other_reactions": [{"equation": "O–[C₃H₉Si]* + MoO₂Cl₂ → O–MoOCl₂(O[C₃H₉Si])*, where the inhibitor's group is in square brackets", "doubts": ["Some of these results are doubtful; see the notes after them."], "r²SCAN+rVV10": {"reaction_energy_eV": -1.82}, "notes_on_the_results": {"doubts": ["Its saddle wasn't followed down to the reactants and the products.", "Other bonds changed too, or an inhibitor was pushed up, and the energies include that."]}}], "notes_on_the_results": {"doubts": ["Other bonds changed too, or an inhibitor was pushed up, and the energies include that."]}}}, "comparison": {"about": "These are calculated steps on ideal slabs, and no forecast of whether or where a film grows, even where the methods agree. A rule that we built on such steps called 22 of 50 published cases of selective deposition rightly (44%), where always saying “no selectivity” gets 25. What follows comes from the same states as the rates above. The precursor's uptake is how often an empty site gains it for at least a second. Where the bound molecule stays that long, every collision is assumed to count, less any that a calculated saddle before that state turns back. Otherwise it's the collisions times the chance of its likeliest reaction that leaves its central atom there. It has a range where a product can fall back or carry that atom off, or where the whole molecule, if it ignored its neighbours, would fill most sites but leaves within a second, as the further step that uses that state up takes a second or no time. Where r²SCAN+rVV10 has a by-product leave within that second, its calculated exit is the further step, and gives no range. By our own criterion the inhibitor stays where a lone molecule takes the layer's form within 100 s at 100 Pa, and then can't return to the gas within a second. A form that loses an H to a metal, or an acidic one to a bare metallic nitride's N or a metal's adsorbed O (whose hop to the metal is assumed), stays instead unless it's over 0.2 eV uphill in free energy, with that H adsorbed or gone as H₂ at 0.1 Pa, and always where we lack the H's energy. The layer is then taken to be complete, unless heat removes one of its molecules, or takes one over the top of a scission on a metal (other than a β hydrogen's), within a second, which may only thin it, and the precursor then has no rate. Nor has it where a form that wouldn't last crosses such a top, or loses one of two fragments other than H, sooner than it returns to the gas. Otherwise, where no form stays the surface is taken to be clean, though a few molecules may still break there, and where only another form does, whose layer wasn't calculated, the precursor has no rate. A layer is full by our own cut-off on what a further molecule gains, and a missing molecule's site is as it was before the inhibitor came. Further bonds, cross-links and reactions of a molecule's leftover ligands are left out, and only a few sorts of loss were searched. A form that has given off a by-product is assumed not to return, though on a hydroxylated oxide it might, by taking a neighbouring OH's proton.", "the_inhibitor's_fate": {"Mo(110)": {"note": "These leave out a possible way of decomposing, which wasn't searched.", "r²SCAN+rVV10": ["thins or decomposes", "thins or decomposes", "thins or decomposes"], "rev-vdW-DF2": ["thins or decomposes", "thins or decomposes", "thins or decomposes"], "optB88-vdW": ["thins or decomposes", "thins or decomposes", "thins or decomposes"]}, "ZnO": {"r²SCAN+rVV10": ["stays", "stays", "thins or decomposes"], "rev-vdW-DF2": ["reacts too slowly to stay", "reacts too slowly to stay", "reacts too slowly to stay"], "optB88-vdW": ["stays", "stays", "thins or decomposes"], "HSE06-D3(BJ)": ["stays", "stays", "thins or decomposes"]}}, "log10_of_the_precursor's_uptake_on_Mo(110)_over_that_on_ZnO": {"without the inhibitor": {"r²SCAN+rVV10": [0.0, 0.0, 0.0], "rev-vdW-DF2": [0.0, 0.0, 0.0], "optB88-vdW": [0.0, 0.0, 0.0], "spread": [0.0, 0.0, 0.0]}}, "at_400_C": {"without the inhibitor": "By r²SCAN+rVV10, on Mo(110) the precursor binds by 5.1 eV and stays, and is assumed to be taken up at every collision, which is an upper limit, as any barrier on its way in is left out. On Mo(110) its bound state already has a bond far longer than in the gas, and so is partly reacted. On ZnO the precursor binds by 3.6 eV and stays, and is assumed to be taken up at every collision, which is an upper limit, as any barrier on its way in is left out. On ZnO the face has to rearrange to reach its bound state. Its calculated uptake is within tenfold on the two by all 3 methods. It's over 1 s⁻¹ on both by all 3 methods."}}}